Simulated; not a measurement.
{"material": "amorphous SiZrO₄ on GaN", "family": "amorphous insulators on GaN and silicon carbide", "design": {"channel": "GaN", "host": "Zr", "guest": "Si", "share": 0.5, "nitrogen": 0}, "what": "one cell of amorphous SiZrO₄", "formula": "Zr18O72Si18", "method": "Quenched from the melt with the learned potential PET-MAD, which also gave the vibrations, and relaxed with its cell in r²SCAN (our DFT code). The gap with vibrations is from one snapshot, so its difference from the gap at rest is noisy. A gap is at Γ. It passes over one filled level for every 20 anions, and up to as many empty ones that are spread over fewer than ten atoms. The optical permittivity is from r²SCAN in VASP.", "check_against_measurements": {"summary": "Barriers for holes were compared with 18 photoemission values from three groups, mostly of simple oxides on GaN. A change of insulator within one group's values was 0.63 eV off, against 1.03 eV for predicting no change, but among the metal oxides alone it was hardly better than predicting no change. Barriers for electrons failed the same check (1.6 eV off, no better than no change), and oxynitrides, the interface's own dipole and the other properties are unchecked.", "properties": {"barrier for holes": {"bar": "missed, with an error in a change of 0.63 eV, where 0.5 was allowed and predicting no change gives 1.03", "least_change_taken_as_resolved": "0.65 eV"}}, "failed": {"barrier for electrons": "an error in a change of 1.63 eV, against a bar of 0.50 and 1.60 for predicting no change"}}, "known_limit": "Against 12 measured cases on GaN and SiC, ten of this method's conduction edges were within about 0.8 eV, as often high as low. MgO's was about 3 eV too low, and that of an oxide of Al and Ti 1.5 eV too high. So a change in the barrier for electrons between insulators was no better than predicting none.", "caveats": ["By our own rule, a cell is partly crystallised if its cations' strongest Bragg peak is over half a perfect crystal's. Glassy ones have 0.15 to 0.4 of it, and some lie between.", "The hybrid's gaps of these glasses can miss those of real films by about 2 eV either way. Silica's is 9.9 eV against a measured 8.9 (Afanas'ev and Stesmans, 2000), and MgO's barriers on GaN are 2.3 eV for holes and 0.1 for electrons, against a measured 1.2 and 2.8 (Supardan and colleagues, 2019)."], "quench_ps": 13.8, "partly_crystallised": false, "density_g_cm3": 3.313, "optical_permittivity_zz": 2.916, "gap_ev": {"r2scan": 4.666, "hse06": 5.785, "dielectric_dependent_pbe0": 7.476, "dielectric_dependent_pbe0_with_vibrations": 7.148}, "cations": {"Si": {"anions_around": 4.0, "median_bond_angstrom": 1.624}, "Zr": {"anions_around": 5.833, "median_bond_angstrom": 2.101}}, "largest_force_left_ev_angstrom": 0.033, "structure_from_learned_potential": {"lattice_angstrom": [[11.882, 0.0, 0.0], [0.0, 11.882, 0.0], [0.0, 0.0, 11.882]], "sites_fractional": [["O", 0.0223, 0.146, 0.8295], ["Si", 0.86, 0.1458, 0.5377], ["O", 0.0118, 0.4676, 0.8748], ["O", 0.2195, 0.9614, 0.813], ["Zr", 0.2977, 0.1696, 0.1432], ["Si", 0.8171, 0.5429, 0.3618], ["O", 0.638, 0.0878, 0.0781], ["O", 0.3209, 0.053, 0.2546], ["Si", 0.5485, 0.037, 0.7635], ["O", 0.5194, 0.8661, 0.3688], ["O", 0.8262, 0.0176, 0.2964], ["O", 0.2861, 0.7336, 0.9953], ["Zr", 0.1452, 0.0717, 0.9092], ["O", 0.0114, 0.3358, 0.0642], ["O", 0.7392, 0.1073, 0.4903], ["O", 0.9969, 0.7841, 0.1811], ["Si", 0.005, 0.7841, 0.5734], ["Si", 0.6692, 0.3904, 0.2304], ["O", 0.0508, 0.9263, 0.9654], ["O", 0.5865, 0.4021, 0.8051], ["O", 0.044, 0.4384, 0.254], ["O", 0.2432, 0.9237, 0.5581], ["O", 0.0234, 0.9902, 0.2712], ["O", 0.4257, 0.5102, 0.6833], ["O", 0.5162, 0.0452, 0.898], ["Si", 0.8923, 0.1202, 0.7881], ["Zr", 0.8833, 0.6218, 0.7624], ["O", 0.566, 0.0668, 0.2858], ["O", 0.1572, 0.5087, 0.7086], ["O", 0.5918, 0.4106, 0.3393], ["O", 0.4855, 0.6224, 0.4065], ["O", 0.4447, 0.9712, 0.7032], ["O", 0.6595, 0.8892, 0.965], ["Zr", 0.287, 0.5799, 0.624], ["Zr", 0.501, 0.3092, 0.6865], ["Zr", 0.4147, 0.9139, 0.2477], ["O", 0.8726, 0.4763, 0.4669], ["O", 0.3775, 0.5014, 0.1998], ["O", 0.7272, 0.5663, 0.81], ["O", 0.9528, 0.8444, 0.4633], ["Zr", 0.5647, 0.4827, 0.4842], ["O", 0.0198, 0.8689, 0.6788], ["Si", 0.6741, 0.8456, 0.8341], ["O", 0.6889, 0.4067, 0.5895], ["O", 0.2227, 0.5459, 0.9147], ["O", 0.6569, 0.9553, 0.7553], ["O", 0.7339, 0.8221, 0.332], ["O", 0.9615, 0.5548, 0.0661], ["Zr", 0.5652, 0.5946, 0.7609], ["Si", 0.9426, 0.0955, 0.3117], ["O", 0.4799, 0.9387, 0.0953], ["Zr", 0.615, 0.7456, 0.4552], ["Zr", 0.314, 0.8781, 0.7064], ["Si", 0.309, 0.2864, 0.8879], ["O", 0.7974, 0.7873, 0.8089], ["O", 0.8716, 0.4502, 0.6944], ["Zr", 0.8963, 0.8432, 0.3117], ["Zr", 0.3425, 0.6119, 0.3261], ["O", 0.1836, 0.2769, 0.1979], ["Si", 0.2818, 0.7385, 0.1289], ["O", 0.9234, 0.6819, 0.6132], ["O", 0.2861, 0.1678, 0.953], ["Zr", 0.6732, 0.985, 0.3955], ["Zr", 0.4592, 0.4716, 0.0644], ["O", 0.8609, 0.0064, 0.8544], ["O", 0.7887, 0.4552, 0.2586], ["O", 0.8688, 0.2796, 0.5556], ["Zr", 0.0297, 0.5997, 0.2047], ["Si", 0.5847, 0.1587, 0.1838], ["O", 0.5763, 0.7535, 0.8094], ["O", 0.1853, 0.3395, 0.8637], ["Si", 0.8256, 0.4047, 0.5717], ["O", 0.8101, 0.2274, 0.8061], ["O", 0.2436, 0.8666, 0.1553], ["O", 0.4419, 0.5871, 0.9289], ["Zr", 0.7546, 0.3842, 0.816], ["Si", 0.3179, 0.6426, 0.9003], ["O", 0.1973, 0.6479, 0.19], ["Si", 0.245, 0.8034, 0.4957], ["Si", 0.5742, 0.9881, 0.0092], ["Si", 0.0525, 0.3141, 0.1953], ["O", 0.3632, 0.2692, 0.7667], ["O", 0.3387, 0.741, 0.5782], ["O", 0.1284, 0.7343, 0.5322], ["O", 0.9564, 0.1179, 0.4439], ["Si", 0.9509, 0.4377, 0.9969], ["O", 0.2715, 0.5439, 0.4623], ["O", 0.9046, 0.6406, 0.318], ["Zr", 0.9546, 0.8667, 0.8318], ["O", 0.7051, 0.6006, 0.4098], ["O", 0.4012, 0.7319, 0.1931], ["O", 0.3794, 0.3562, 0.9793], ["O", 0.8951, 0.0886, 0.6549], ["Si", 0.1439, 0.466, 0.836], ["O", 0.9897, 0.7016, 0.8547], ["O", 0.5973, 0.633, 0.5997], ["O", 0.3126, 0.7048, 0.7797], ["O", 0.9721, 0.2105, 0.2434], ["O", 0.2819, 0.7858, 0.3679], ["O", 0.6124, 0.4431, 0.1173], ["O", 0.4636, 0.2153, 0.1525], ["Zr", 0.091, 0.9256, 0.1301], ["O", 0.6634, 0.8814, 0.5296], ["O", 0.4724, 0.3525, 0.5316], ["O", 0.1533, 0.0758, 0.0833], ["O", 0.8228, 0.4119, 0.964], ["O", 0.6793, 0.2548, 0.2134], ["O", 0.5686, 0.1577, 0.706]]}, "structure_after_r2scan": {"lattice_angstrom": [[12.154, -0.052, 0.193], [-0.052, 11.581, 0.171], [0.193, 0.171, 11.754]], "sites_fractional": [["O", 0.0135, 0.1313, 0.813], ["Si", 0.8473, 0.1451, 0.541], ["O", 0.0229, 0.4568, 0.8719], ["O", 0.2038, 0.9505, 0.8084], ["Zr", 0.294, 0.1824, 0.1277], ["Si", 0.8139, 0.5497, 0.3637], ["O", 0.6323, 0.1045, 0.0664], ["O", 0.3237, 0.0618, 0.2379], ["Si", 0.5447, 0.0174, 0.7585], ["O", 0.5176, 0.8742, 0.3661], ["O", 0.828, 0.028, 0.2919], ["O", 0.2936, 0.7107, 0.9914], ["Zr", 0.1415, 0.0786, 0.8985], ["O", 0.0238, 0.3398, 0.0693], ["O", 0.7327, 0.1226, 0.4811], ["O", 0.0014, 0.7927, 0.1817], ["Si", 0.9853, 0.8054, 0.5618], ["Si", 0.6746, 0.4025, 0.2278], ["O", 0.0501, 0.9353, 0.9709], ["O", 0.5937, 0.3912, 0.8199], ["O", 0.0461, 0.445, 0.2617], ["O", 0.2545, 0.9294, 0.5571], ["O", 0.0239, 0.9922, 0.2808], ["O", 0.4534, 0.5022, 0.6631], ["O", 0.519, 0.0382, 0.8938], ["Si", 0.8808, 0.113, 0.7916], ["Zr", 0.8815, 0.6279, 0.7616], ["O", 0.5603, 0.0827, 0.2793], ["O", 0.1744, 0.4766, 0.6996], ["O", 0.5937, 0.4213, 0.3363], ["O", 0.4795, 0.6293, 0.4222], ["O", 0.4428, 0.9415, 0.7123], ["O", 0.6681, 0.8939, 0.972], ["Zr", 0.3021, 0.5541, 0.6187], ["Zr", 0.5212, 0.3042, 0.6833], ["Zr", 0.4132, 0.916, 0.2484], ["O", 0.863, 0.4805, 0.4715], ["O", 0.3871, 0.4981, 0.2052], ["O", 0.7285, 0.5653, 0.8157], ["O", 0.9017, 0.8618, 0.472], ["Zr", 0.566, 0.4865, 0.4882], ["O", 0.0117, 0.8805, 0.6714], ["Si", 0.6818, 0.8413, 0.844], ["O", 0.6837, 0.4062, 0.5984], ["O", 0.2296, 0.5205, 0.9047], ["O", 0.6567, 0.9438, 0.7523], ["O", 0.7262, 0.833, 0.324], ["O", 0.984, 0.5643, 0.0635], ["Zr", 0.571, 0.5906, 0.7679], ["Si", 0.9431, 0.0986, 0.3189], ["O", 0.4877, 0.9388, 0.0983], ["Zr", 0.6134, 0.7549, 0.4561], ["Zr", 0.3032, 0.8634, 0.7086], ["Si", 0.3116, 0.2735, 0.8882], ["O", 0.8039, 0.7863, 0.8134], ["O", 0.8654, 0.4509, 0.7019], ["Zr", 0.8873, 0.8475, 0.3096], ["Zr", 0.3483, 0.6125, 0.3265], ["O", 0.1868, 0.281, 0.2055], ["Si", 0.2854, 0.7374, 0.1234], ["O", 0.9292, 0.6841, 0.6089], ["O", 0.3007, 0.1412, 0.9372], ["Zr", 0.669, 0.9998, 0.3862], ["Zr", 0.4634, 0.4345, 0.0778], ["O", 0.8527, 0.9979, 0.8674], ["O", 0.7919, 0.4653, 0.2571], ["O", 0.8637, 0.2796, 0.5664], ["Zr", 0.0349, 0.6096, 0.2084], ["Si", 0.5863, 0.176, 0.1759], ["O", 0.5868, 0.7431, 0.8344], ["O", 0.1823, 0.3048, 0.8598], ["Si", 0.8188, 0.4059, 0.5814], ["O", 0.8075, 0.2252, 0.8199], ["O", 0.2455, 0.8694, 0.1367], ["O", 0.4443, 0.5516, 0.932], ["Zr", 0.7563, 0.385, 0.8402], ["Si", 0.3293, 0.6152, 0.9004], ["O", 0.2021, 0.649, 0.1977], ["Si", 0.2265, 0.8147, 0.4885], ["Si", 0.5785, 0.9918, 0.0081], ["Si", 0.0592, 0.3204, 0.2023], ["O", 0.381, 0.2929, 0.7742], ["O", 0.271, 0.7242, 0.5882], ["O", 0.0957, 0.7857, 0.4798], ["O", 0.9488, 0.1148, 0.4533], ["Si", 0.9647, 0.4434, 0.0005], ["O", 0.2733, 0.5311, 0.4582], ["O", 0.9024, 0.6502, 0.32], ["Zr", 0.9621, 0.8716, 0.8347], ["O", 0.7015, 0.6062, 0.4093], ["O", 0.3996, 0.736, 0.1898], ["O", 0.3423, 0.3369, 0.0035], ["O", 0.8638, 0.0784, 0.6604], ["Si", 0.1501, 0.4403, 0.8306], ["O", 0.9924, 0.7025, 0.8498], ["O", 0.6065, 0.6472, 0.6064], ["O", 0.3415, 0.6806, 0.7767], ["O", 0.976, 0.2181, 0.2527], ["O", 0.2915, 0.7935, 0.3697], ["O", 0.6205, 0.454, 0.1119], ["O", 0.4749, 0.2497, 0.1424], ["Zr", 0.0967, 0.9366, 0.1339], ["O", 0.6522, 0.898, 0.5244], ["O", 0.485, 0.3403, 0.5272], ["O", 0.147, 0.0957, 0.0757], ["O", 0.8369, 0.4218, 0.9785], ["O", 0.6856, 0.2641, 0.2084], ["O", 0.5585, 0.1396, 0.6916]]}, "run_times": ["r²SCAN and HSE06 on the channel's crystal in our DFT code (4 atoms): 11 s on 16 vCPUs (Intel Xeon).", "melt, quench and vibrations of the glass with PET-MAD, 6 runs (108 atoms): 3,154 to 3,234 s each on 4 vCPUs (AMD EPYC).", "r²SCAN relaxation of the glass in our DFT code, 6 runs (108 atoms): 109 to 678 s each on 16 vCPUs (AMD EPYC, Intel Xeon).", "levels of the glass in our DFT code, once with HSE06 and twice with dielectric-dependent PBE0, 6 runs (108 atoms): 219 to 726 s each on 16 vCPUs (AMD EPYC, Intel Xeon).", "melt and quench of the insulator on the channel with PET-MAD, 10 runs (291 atoms): 801 to 1,720 s each on 16 vCPUs (AMD EPYC, Intel Xeon).", "r²SCAN relaxation of the stack in our DFT code, 10 runs (381 atoms): 300 to 501 s each on 16 vCPUs (AMD EPYC, Intel Xeon)."]}